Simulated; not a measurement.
{"formula": "CaSiN2", "space_group": "P2_1/c", "property": "Bader charges", "method": {"name": "r²SCAN, with Bader's analysis of the density", "program": "our DFT code", "known_error": "In our tests on over 100 crystals, our DFT code's and VASP's mean charges of an element differed by 0.01 e in the median, and by about 0.3 e at most, in perchlorates, where our DFT code's match a calculation with all the electrons."}, "notes": ["A Bader charge is not an oxidation state: in a salt it's usually smaller, and in an alloy it also counts how the atoms share the space.", "Our own script averages the atoms' charges, and gives any maximum of the density on a bond between two like atoms of a non-metal or metalloid to those atoms.", "The remaining notes are on the crystal's structure and ground state.", "The gap in r²SCAN is typically 20 to 30% too narrow, by our tests."], "values": {"mean_charges_e": {"Ca": 1.53, "Si": 3.15, "N": -2.34}, "mean_basin_volumes_Å3": {"Ca": 12.4, "Si": 3.2, "N": 17.3}}, "structure": {"cell": {"a": 5.621, "b": 7.232, "c": 5.327, "beta": 111.81}, "sites": [["Ca", "4e", 0.1575, 0.092, 0.3224], ["Si", "4e", 0.3984, 0.6414, 0.4043], ["N", "4e", 0.2745, 0.0804, 0.9309], ["N", "4e", 0.3044, 0.6856, 0.0649]], "relaxed_in": "r²SCAN", "starting_structure": "a calculated one from the Alexandria database"}, "ground_state": {"method": "r²SCAN", "program": "our DFT code", "energy_above_hull_meV_per_atom": 25, "magnetic_order": "none"}, "notes_on_the_results": {"notes": ["The remaining notes are on the crystal's structure and ground state.", "The crystal lies 25 meV per atom above another structure of this formula, one from our own calculations in space group P2_12_12_1.", "Another structure of this formula, a measured one (COD 4311197) in space group Pbca, lies 10 meV per atom below the crystal."]}, "run_times": {"this_property": ["Our DFT code, r²SCAN single point with Bader charges (16 atoms, 210 k-points): 12 s on 16 vCPUs (AMD EPYC)."]}}